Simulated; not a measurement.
{"film": "amorphous InGaZnO₄", "defect": "none", "method": "Plane-wave PAW DFT in VASP 6.6.1, with the potentials In_d, Ga_d_GW, Zn, O and H, at 450 eV, in a periodic amorphous cell of about 72 metal atoms, made self-consistent at the one k-point (¼, ¼, ¼). Each run begins with a rough one in PBEsol, which in a charged cell gives a BRMIX warning, as it starts from neutral atoms. Every run is a single point at a structure that r²SCAN relaxed in our DFT code, in a cell that a learned potential had quenched. r²SCAN and LAK are meta-GGAs, and HSE06 is a screened hybrid. A quadrupole coupling, as NMR sees it, is C_Q = eQV_zz/h, where V_zz is the largest principal value in size of the electric field gradient at the nucleus, with the atoms at rest and no spin. η is that tensor's asymmetry, from 0 to 1, and near 1 the sign of C_Q means little. Q is 2.85783 for ²H, −25.58 for ¹⁷O, 772 for ¹¹⁵In, 107 for ⁷¹Ga and 122 for ⁶⁷Zn, in mb (Pyykkö, Mol. Phys. 116, 1328, 2018), the last good to 8%. The cores are frozen, so their polarisation is left out. Semicore r²SCAN frees the s and p shells under the metals' d shells, with their _sv_GW potentials at 520 eV. In, Ga and Zn count as bonded to O within 2.65, 2.35 and 2.5 Å, and to H within 2.45, 2.2 and 2.25, and H to O within 1.3.", "film's_making": "The film is modelled by 8 cubic, periodic and stoichiometric cells of 168 atoms, with no surface and no hydrogen of their own. A learned potential cooled each from a melt, at 10 K/ps from 1,900 to 700 K, at no pressure. r²SCAN relaxed the cells to zero pressure, though a cube keeps a shear stress of about 1 GPa, and aged them: it put a vacancy (neutral, and +2) or a proton at each O, or a hydride beside each metal atom, relaxed, undid that and relaxed again, and kept any form that was over 0.04 eV lower with no O–O or metal–metal bond. A wider search can still find lower ones. A sputtered or ALD film isn't made so, and its structure may differ.", "known_errors": "Against PySCF's r²SCAN with all electrons in 11 small molecules, the gradients at In, Ga and Zn were on average 10 to 12% too small with the usual potentials, and 2 to 4% with semicore ones, which free the next s and p shells. With either they were about 4% too small at O, and 3% too large at H. In four cells of amorphous InGaZnO₄, semicore potentials raised In's by 10%, Ga's by 9% and Zn's by 4%. No value here is corrected for that. In five defects' cells with the usual potentials, a cutoff of 600 eV or four k-points moved an element's in r²SCAN by under 1% on average. No larger cell was tried, and no second code has repeated a film.", "lab_check": "Against seven measured couplings of Zn, Ga and O in crystalline oxides and hydroxides, r²SCAN's median miss was 20%, which misses our bar of 15%, LAK's 20% and HSE06's 18%. r²SCAN's were 20 to 26% too small at three Ga, 43% at the one Zn, and up to 17% too large at three O. With semicore potentials, which we tried afterwards, its median miss was 18%. We found none at In or H, or in a film.", "series": "Quadrupole couplings: perfect cells of amorphous InGaZnO₄", "cell": {"name": "cell 6", "atoms": "In24 Ga24 Zn24 O96", "side_Å": 12.75, "film's_density_g/cm³": 5.84}, "¹¹⁵In": {"columns": "the atom (and its neighbours), its shortest and longest bonds in Å, C_Q in MHz in r²SCAN, LAK, HSE06 and semicore r²SCAN, and η in r²SCAN", "rows": ["0 (6 O) 2.12 2.52 -182 -180 -193 -202 0.52", "1 (6 O) 2.08 2.40 168 167 177 168 0.90", "2 (6 O) 2.04 2.64 157 156 167 156 0.33", "3 (6 O) 2.07 2.28 180 178 188 198 0.43", "4 (6 O) 2.07 2.22 168 166 177 180 0.82", "5 (5 O) 2.04 2.33 294 292 314 321 0.84", "6 (5 O) 2.06 2.27 -179 -176 -189 -200 0.44", "7 (5 O) 2.07 2.27 -222 -218 -235 -239 0.85", "8 (4 O) 2.06 2.19 -284 -280 -301 -323 0.98", "9 (6 O) 2.05 2.28 202 200 212 219 0.73", "10 (5 O) 2.09 2.41 -239 -238 -252 -269 0.17", "11 (6 O) 2.10 2.27 -159 -157 -166 -164 0.36", "12 (6 O) 2.13 2.21 89 88 94 92 0.66", "13 (6 O) 2.14 2.38 -203 -202 -212 -232 0.24", "14 (6 O) 2.09 2.34 -182 -180 -190 -191 0.56", "15 (6 O) 2.09 2.23 139 138 146 148 0.36", "16 (6 O) 2.02 2.38 -310 -308 -328 -328 0.68", "17 (6 O) 2.10 2.43 175 172 182 201 0.67", "18 (6 O) 2.10 2.43 -167 -166 -176 -178 0.79", "19 (5 O) 2.10 2.17 -109 -108 -117 130 0.98", "20 (5 O) 2.05 2.42 229 228 243 237 0.18", "21 (6 O) 2.08 2.44 175 172 183 192 0.32", "22 (6 O) 2.12 2.43 -153 -152 -161 -175 0.98", "23 (5 O) 2.05 2.27 -209 -207 -220 241 0.94"], "mean_size_of_C_Q_MHz": {"all": {"r²SCAN": 191, "LAK": 189, "HSE06": 201, "semicore r²SCAN": 208}, "the 7 with 5 O": {"r²SCAN": 212, "LAK": 210, "HSE06": 224, "semicore r²SCAN": 234}, "the 16 with 6 O": {"r²SCAN": 176, "LAK": 174, "HSE06": 184, "semicore r²SCAN": 189}}}, "⁷¹Ga": {"columns": "the atom (and its neighbours), its shortest and longest bonds in Å, C_Q in MHz in r²SCAN, LAK, HSE06 and semicore r²SCAN, and η in r²SCAN", "rows": ["24 (5 O) 1.84 2.16 -23.1 -23.3 -24.0 -25.3 0.43", "25 (4 O) 1.80 1.89 -18.4 -18.4 -19.1 -20.0 0.54", "26 (4 O) 1.82 1.85 9.0 8.9 9.4 9.8 0.49", "27 (5 O) 1.86 2.11 21.8 22.0 22.5 23.9 0.22", "28 (6 O) 1.92 2.22 12.1 12.2 12.5 13.0 0.55", "29 (5 O) 1.84 2.08 13.8 14.2 14.4 14.5 0.51", "30 (4 O) 1.82 1.88 -13.6 -13.5 -14.2 14.5 0.96", "31 (4 O) 1.83 1.93 17.6 17.5 18.3 19.0 0.79", "32 (5 O) 1.91 2.01 22.2 22.3 23.1 24.4 0.41", "33 (4 O) 1.81 1.92 18.9 19.0 19.8 20.3 0.15", "34 (4 O) 1.84 1.88 16.5 16.5 17.0 18.2 0.32", "35 (5 O) 1.87 2.04 -7.1 -7.2 -7.4 -8.0 0.66", "36 (4 O) 1.81 1.85 8.2 8.2 8.5 9.4 0.81", "37 (5 O) 1.86 2.01 13.0 13.1 13.4 14.3 0.57", "38 (4 O) 1.83 1.84 9.5 9.5 10.0 10.2 0.22", "39 (5 O) 1.89 2.04 11.1 11.1 11.5 12.4 0.81", "40 (5 O) 1.86 1.96 11.3 11.2 11.8 12.0 0.26", "41 (4 O) 1.83 1.85 12.6 12.5 12.9 14.1 0.66", "42 (4 O) 1.83 1.89 15.8 15.8 16.3 17.4 0.19", "43 (5 O) 1.88 2.00 16.6 16.6 17.3 18.4 0.62", "44 (5 O) 1.83 2.11 -25.4 -25.6 -26.6 -27.3 0.18", "45 (5 O) 1.86 2.24 -21.9 -22.2 -22.7 -24.0 0.26", "46 (6 O) 1.92 2.23 11.7 11.9 12.1 12.2 0.53", "47 (5 O) 1.85 2.02 -8.2 -8.4 -8.6 -8.7 0.46"], "mean_size_of_C_Q_MHz": {"all": {"r²SCAN": 15.0, "LAK": 15.0, "HSE06": 15.5, "semicore r²SCAN": 16.3}, "the 10 with 4 O": {"r²SCAN": 14.0, "LAK": 14.0, "HSE06": 14.5, "semicore r²SCAN": 15.3}, "the 12 with 5 O": {"r²SCAN": 16.3, "LAK": 16.4, "HSE06": 16.9, "semicore r²SCAN": 17.8}}}, "⁶⁷Zn": {"columns": "the atom (and its neighbours), its shortest and longest bonds in Å, C_Q in MHz in r²SCAN, LAK, HSE06 and semicore r²SCAN, and η in r²SCAN", "rows": ["48 (4 O) 1.93 2.07 19.5 19.8 19.7 20.1 0.32", "49 (4 O) 1.90 2.02 25.5 25.9 25.5 27.0 0.31", "50 (4 O) 1.89 2.01 -21.5 -21.8 -22.6 -21.1 0.69", "51 (5 O) 1.91 2.34 28.9 29.5 29.2 30.3 0.53", "52 (4 O) 1.90 2.01 -20.4 -20.6 -21.4 -21.5 0.72", "53 (5 O) 1.97 2.24 22.9 23.4 23.1 22.9 0.30", "54 (4 O) 1.89 2.14 20.3 20.7 20.7 20.9 0.45", "55 (4 O) 1.96 2.06 -14.6 -14.9 -15.2 -15.6 0.42", "56 (5 O) 1.96 2.45 24.6 25.1 25.0 25.4 0.67", "57 (5 O) 1.98 2.15 15.4 15.7 15.7 15.4 0.52", "58 (4 O) 1.91 2.05 47.5 48.6 47.7 48.7 0.15", "59 (4 O) 1.94 2.07 39.7 40.5 39.9 41.9 0.35", "60 (4 O) 1.91 2.03 20.4 20.9 21.0 21.4 0.85", "61 (4 O) 1.96 2.07 -14.9 -15.3 -15.5 -16.6 0.27", "62 (5 O) 2.00 2.29 9.8 10.0 9.8 10.6 0.74", "63 (4 O) 1.89 1.99 -18.0 -18.2 -18.8 -19.3 0.83", "64 (5 O) 2.05 2.22 15.6 16.1 15.7 16.3 0.45", "65 (5 O) 1.99 2.20 13.1 13.4 13.3 14.1 0.73", "66 (5 O) 1.96 2.38 -18.5 -18.9 -19.0 -19.3 0.87", "67 (5 O) 1.94 2.24 -19.7 -20.0 -20.4 -19.3 0.50", "68 (5 O) 1.91 2.13 18.7 19.2 18.8 19.7 0.69", "69 (4 O) 1.95 2.04 -19.7 -20.0 -20.4 -20.6 1.00", "70 (4 O) 1.89 2.01 28.9 29.3 29.3 29.9 0.52", "71 (4 O) 1.94 1.99 -13.8 -14.2 -14.5 -14.4 0.31"], "mean_size_of_C_Q_MHz": {"all": {"r²SCAN": 21.3, "LAK": 21.7, "HSE06": 21.8, "semicore r²SCAN": 22.2}, "the 14 with 4 O": {"r²SCAN": 23.2, "LAK": 23.6, "HSE06": 23.7, "semicore r²SCAN": 24.2}, "the 10 with 5 O": {"r²SCAN": 18.7, "LAK": 19.1, "HSE06": 19.0, "semicore r²SCAN": 19.3}}}, "¹⁷O": {"columns": "the atom (and its neighbours), its shortest and longest bonds in Å, C_Q in MHz in r²SCAN, LAK, HSE06 and semicore r²SCAN, and η in r²SCAN", "rows": ["72 (In3Zn) 1.99 2.38 -2.98 -2.77 -3.17 -2.97 0.34", "73 (In3Ga) 1.91 2.33 2.49 2.41 2.52 2.48 0.57", "74 (GaZn3) 1.89 2.00 1.91 1.87 1.97 1.92 0.95", "75 (Ga2Zn) 1.85 2.00 4.79 4.49 4.97 4.79 0.89", "76 (Ga2Zn) 1.84 1.95 3.73 3.50 3.90 3.75 0.66", "77 (InGa2Zn) 1.86 2.27 -2.36 -2.23 -2.49 -2.37 0.10", "78 (InGa2) 1.82 2.18 4.98 4.64 5.18 4.99 0.73", "79 (In2Ga2) 1.93 2.44 3.68 3.44 3.87 3.67 0.42", "80 (In2GaZn) 2.02 2.16 -3.05 -2.84 -3.26 -3.03 0.26", "81 (InGaZn3) 1.95 2.64 -2.76 -2.68 -2.80 -2.76 0.56", "82 (GaZn3) 1.85 2.13 -2.71 -2.56 -2.84 -2.73 0.35", "83 (In2Zn2) 1.98 2.23 -1.83 -1.67 -1.95 -1.84 0.86", "84 (In2Zn2) 1.91 2.28 -2.74 -2.52 -2.89 -2.74 0.61", "85 (InGaZn) 1.89 2.07 4.94 4.61 5.16 4.95 0.55", "86 (Ga2Zn2) 1.87 2.24 -2.93 -2.81 -3.04 -2.94 0.28", "87 (InGa2) 1.80 2.15 4.33 4.08 4.47 4.33 0.56", "88 (In2GaZn) 1.96 2.40 2.86 2.75 2.93 2.86 0.23", "89 (In3) 2.08 2.13 5.23 4.89 5.47 5.21 0.35", "90 (InGaZn2) 1.85 2.22 2.71 2.57 2.84 2.72 0.64", "91 (InGaZn) 1.84 2.12 3.96 3.78 4.13 3.96 0.82", "92 (In2GaZn) 1.93 2.27 -2.22 -2.13 -2.33 -2.22 0.19", "93 (In2GaZn) 1.93 2.27 1.91 1.89 1.90 1.91 0.40", "94 (In2GaZn) 2.03 2.24 4.27 4.08 4.41 4.24 0.62", "95 (In2Ga) 1.92 2.12 5.34 5.03 5.57 5.36 0.13", "96 (In2GaZn) 1.89 2.36 3.29 3.09 3.44 3.30 0.85", "97 (InGa2Zn) 1.89 2.18 2.21 2.08 2.33 2.21 0.58", "98 (InZn3) 1.96 2.17 -1.27 -1.17 -1.37 -1.27 0.87", "99 (In3GaZn) 1.94 2.43 1.03 1.01 1.03 1.02 0.26", "100 (Ga2Zn2) 1.96 2.09 4.00 3.68 4.18 4.00 0.41", "101 (Ga2Zn) 1.82 2.20 5.63 5.31 5.80 5.65 0.88", "102 (In2GaZn) 1.95 2.27 1.52 1.42 1.63 1.53 0.50", "103 (Ga2Zn) 1.83 1.91 5.37 5.05 5.56 5.39 0.44", "104 (Ga2Zn2) 1.83 2.38 -4.25 -4.06 -4.44 -4.27 0.56", "105 (In2Ga) 1.84 2.12 4.23 3.81 4.53 4.24 0.24", "106 (GaZn2) 1.83 1.93 2.75 2.59 2.85 2.75 0.10", "107 (InGaZn) 1.84 2.10 -5.41 -5.16 -5.67 -5.42 0.95", "108 (Ga2Zn2) 1.94 2.08 -1.87 -1.79 -1.97 -1.89 0.14", "109 (InGa2) 1.81 2.07 5.50 5.10 5.72 5.50 0.32", "110 (InGaZn2) 1.85 2.18 -2.56 -2.42 -2.71 -2.57 0.36", "111 (In2Zn) 1.97 2.10 3.94 3.61 4.15 3.94 0.67", "112 (InGa2) 1.86 2.16 5.72 5.43 5.91 5.73 0.48", "113 (In2Ga2) 1.84 2.33 -3.47 -3.32 -3.60 -3.47 0.81", "114 (GaZn2) 1.86 1.98 -3.24 -3.00 -3.41 -3.26 0.86", "115 (In2GaZn) 1.85 2.42 -2.81 -2.70 -2.86 -2.80 0.63", "116 (In2GaZn) 1.88 2.41 3.39 3.29 3.52 3.39 0.45", "117 (In2GaZn) 1.85 2.13 1.40 1.36 1.44 1.40 0.76", "118 (In2Ga) 1.86 2.11 5.87 5.46 6.14 5.88 0.46", "119 (In3Zn) 1.91 2.29 -1.97 -1.90 -2.00 -1.96 0.28", "120 (Zn4) 1.91 2.07 2.79 2.68 2.83 2.77 0.79", "121 (InZn3) 2.00 2.23 2.99 2.78 3.10 2.97 0.07", "122 (In2Ga2) 1.85 2.43 3.35 3.14 3.46 3.35 0.83", "123 (In2Zn) 1.91 2.10 5.43 4.98 5.67 5.43 0.45", "124 (InGa2) 1.89 2.13 -4.01 -3.89 -4.10 -4.02 0.48", "125 (In2GaZn) 1.85 2.43 2.77 2.60 2.89 2.79 0.29", "126 (InGaZn) 1.81 2.08 -3.15 -2.99 -3.29 -3.15 0.82", "127 (In2Ga2) 2.04 2.20 2.67 2.55 2.77 2.67 0.43", "128 (InGaZn2) 1.87 2.12 3.50 3.20 3.68 3.51 0.39", "129 (InGaZn2) 1.84 2.14 2.39 2.22 2.52 2.39 0.94", "130 (InGaZn2) 1.94 2.21 -3.34 -3.26 -3.37 -3.32 0.74", "131 (InGaZn2) 1.86 2.20 -2.88 -2.84 -2.91 -2.87 0.80", "132 (GaZn3) 1.92 2.06 -1.01 -0.98 -1.06 -1.03 0.85", "133 (In2Zn) 1.89 2.19 5.69 5.37 5.89 5.70 0.35", "134 (InGa2) 1.83 2.15 5.42 4.93 5.70 5.44 0.65", "135 (In2GaZn) 1.98 2.23 -3.03 -2.90 -3.16 -3.03 0.56", "136 (Ga2Zn2) 1.84 2.29 -2.81 -2.65 -2.97 -2.82 0.71", "137 (In2Ga) 1.88 2.27 5.42 5.22 5.60 5.43 0.17", "138 (InGaZn2) 1.88 2.14 2.22 2.15 2.32 2.22 0.85", "139 (In3) 2.05 2.13 4.42 4.02 4.73 4.41 0.40", "140 (InGa2Zn2) 1.95 2.52 1.46 1.37 1.57 1.48 0.61", "141 (InGaZn2) 1.93 2.24 -0.96 -0.80 -1.15 -0.98 0.75", "142 (In2Ga) 1.83 2.18 5.43 5.02 5.69 5.43 0.35", "143 (InGa2Zn) 1.92 2.08 1.11 1.10 1.07 1.11 0.53", "144 (InGaZn) 1.82 2.10 -3.19 -2.95 -3.36 -3.20 0.68", "145 (In3Ga) 1.85 2.24 -2.02 -1.87 -2.12 -2.03 0.70", "146 (InGaZn) 1.93 2.06 4.67 4.34 4.88 4.66 0.81", "147 (In3Ga) 2.04 2.17 2.01 1.87 2.16 2.00 0.34", "148 (In3Zn) 2.08 2.13 1.86 1.75 1.98 1.85 0.62", "149 (In3Ga) 2.11 2.19 1.46 -1.34 1.58 1.45 0.88", "150 (In3) 2.07 2.21 4.27 3.86 4.55 4.26 0.54", "151 (In2Ga2) 1.88 2.38 -3.30 -3.14 -3.45 -3.31 0.62", "152 (InGa2) 1.84 2.16 3.89 3.62 4.08 3.90 0.70", "153 (In3Ga) 1.99 2.19 -2.51 -2.42 -2.54 -2.50 0.76", "154 (In2Zn) 1.89 2.12 -4.02 -3.80 -4.25 -3.99 0.85", "155 (In2GaZn) 1.85 2.24 3.76 3.59 3.92 3.76 0.77", "156 (InGa2Zn) 1.87 2.19 2.13 2.00 2.28 2.13 0.91", "157 (In2Ga) 1.83 2.10 3.96 3.58 4.25 3.96 0.23", "158 (InGa2Zn) 1.88 2.19 -2.27 -2.16 -2.29 -2.27 0.75", "159 (GaZn2) 1.83 2.05 3.85 3.56 4.04 3.86 0.77", "160 (InGaZn2) 1.97 2.21 1.46 1.40 1.48 1.45 0.49", "161 (InGa3) 1.89 2.36 -3.25 -3.18 -3.31 -3.25 0.69", "162 (InGaZn) 1.83 2.06 5.52 5.13 5.78 5.52 0.91", "163 (InGa2Zn) 1.85 2.21 -1.99 -1.90 -2.07 -1.99 0.45", "164 (InGaZn2) 1.93 2.16 -1.06 -1.04 -1.14 -1.08 0.27", "165 (InGa2Zn) 1.87 2.27 2.77 2.66 2.81 2.77 0.10", "166 (InGaZn2) 1.89 2.15 3.64 3.40 3.82 3.64 0.25", "167 (In2GaZn) 1.86 2.34 -3.56 -3.43 -3.59 -3.55 0.74"], "mean_size_of_C_Q_MHz": {"all": {"r²SCAN": 3.27, "LAK": 3.08, "HSE06": 3.41, "semicore r²SCAN": 3.27}, "the 34 with 3 metals": {"r²SCAN": 4.63, "LAK": 4.32, "HSE06": 4.84, "semicore r²SCAN": 4.63}, "the 59 with 4 metals": {"r²SCAN": 2.57, "LAK": 2.44, "HSE06": 2.67, "semicore r²SCAN": 2.57}, "the 3 with 5 metals": {"r²SCAN": 1.75, "LAK": 1.68, "HSE06": 1.8, "semicore r²SCAN": 1.75}}}, "run_times": ["r²SCAN ground state, with core levels and field gradients, in VASP (168 atoms): 497 s on 16 vCPUs (Intel Xeon).", "LAK ground state, with core levels and field gradients, in VASP (168 atoms): 847 s on 16 vCPUs (AMD EPYC).", "HSE06 ground state, with core levels and field gradients, in VASP (168 atoms): 3,428 s on 16 vCPUs (AMD EPYC).", "semicore r²SCAN ground state, with core levels and field gradients, in VASP (168 atoms): 2,686 s on 16 vCPUs (Intel Xeon)."]}